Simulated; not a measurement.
{"formula": "Ag15In4Sn", "space_group": "P4/mmm", "property": "optical response and colour of a metal", "method": {"name": "r²SCAN", "program": "dft", "known_error": "In our tests on 21 metals, its reflectance near 633 nm missed the measured one by 4 percentage points in the median, but by 19 to 28 in copper, TiN and AuAl₂, and in an earlier test by 38 in VN."}, "notes": ["The spectrum is that of independent particles, without local fields or spin–orbit coupling. The free electrons' damping isn't calculated, but taken as 0.1 eV. The transitions between bands are smeared by 0.1 eV, and their lifetimes, which would smooth peaks and dips, are left out.", "A reflectance is a flat surface's at normal incidence, and the colour is that of its mirror reflection in daylight. They and ε are means over polarisations. The film is free-standing and has that mean ε, and the sunlight is AM1.5G. The sphere is far smaller than the wavelength, and a value for a range is a mean over photon energy.", "r²SCAN puts the filled d bands of Ag too high, so any transitions from them begin too low, in a true metal by some tenths of an eV.", "The lowest plasmon is taken as the first energy at which ε₁ rises through zero with an ε₂ under 2, or under 5 if that zero is sharp.", "The remaining notes are on the crystal's structure and ground state.", "r²SCAN puts grey tin, the reference for Sn, about 0.1 eV per atom too far below white tin, the metal (against the real difference in Mehl et al., arXiv:2010.07168). So a metal's formation energy can be about 0.1 eV too high for each Sn atom, as our fit to measured intermetallics also finds, with a wide scatter. That changes its energy above the hull only where elemental Sn is a competing phase."], "values": {"unscreened_plasma_energy_of_free_electrons_eV": 7.58, "least_unscreened_plasma_energy_over_polarisations_eV": 7.11, "polarisation_of_plasmon_and_onset": "none, as they are those of the mean ε", "lowest_plasmon_eV": null, "interband_onset_eV": null, "reflectance_percent": {"450 nm": 64, "550 nm": 83, "633 nm": 88, "650 nm": 88}, "permittivity_at_633_nm": {"ε1": -21, "ε2": 6.7}, "interband_ε2": {"0.5 eV": 50, "0.75 eV": 27, "1 eV": 32, "1.25 eV": 21, "1.5 eV": 15, "2 eV": 5.6, "3 eV": 6.3, "5 eV": 3.9}, "plasmonic_quality_−ε1/ε2_at_633_nm": 3.1, "colour_CIELAB": {"L*": 93, "a*": -1, "b*": 13, "C*": 13}, "sunlight_absorbed_by_an_opaque_piece_percent": 16, "daylight_through_a_10_nm_film_percent": 40, "width_of_hyperbolic_range_eV": 0.0, "absorption_of_a_small_sphere_in_water_um2_per_um3": {"400 to 700 nm": 20, "700 to 1350 nm": 1.6}, "mean_interband_ε2_from_800_to_2500_nm": 27}, "structure": {"cell": {"a": 4.191, "c": 21.002}, "sites": [["Ag", "1a", 0, 0, 0], ["Ag", "2e", 0, 0.5, 0.5], ["Ag", "2g", 0, 0, 0.2011], ["Ag", "2g", 0, 0, 0.4004], ["Ag", "4i", 0, 0.5, 0.1015], ["Ag", "4i", 0, 0.5, 0.3009], ["In", "2h", 0.5, 0.5, 0.201], ["In", "2h", 0.5, 0.5, 0.4005], ["Sn", "1c", 0.5, 0.5, 0]], "relaxed_in": "r²SCAN", "starting_structure": "a calculated one from the Alexandria database"}, "ground_state": {"method": "r²SCAN", "program": "dft", "energy_above_hull_meV_per_atom": 20, "magnetic_order": "none"}, "notes_on_the_results": {"notes": ["The free electrons' plasma energy is 7.58 eV (7.8 across c and 7.1 along c). The mean ε₁ first rises through zero at 8.40 eV, but with an ε₂ of 2.0 that is too damped to count as a plasmon. With such a loss a zero counts only if its width is under a fifth of its energy, and this one's width is more than that energy. The mean ε has no plasmon up to 22 eV.", "Up to 8 eV, the mean ε₂ of the transitions between bands has a local peak of 7.0 at 2.9 eV. It is already over 1 at 0.3 eV, the lowest energy that is looked at, so no onset is given.", "Between 0.5 and 5 eV, a small sphere of it in water absorbs with its most prominent peak at 4.56 eV, where its cross-section for each volume is 117 μm² per μm³ and ε is −2.0 + 3.5i. The sphere's plasmon needs ε₁ near −3.5 and a small ε₂."]}, "run_times": {"this_property": ["r²SCAN single point with independent-particle optics (20 atoms, 162 k-points, 289 bands, k·p interpolation between the k-points): 6.0 min on 4 vCPUs (Intel Xeon)."]}}